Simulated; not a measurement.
{"formula": "Na2SO4", "space_group": "Fddd", "property": "Seebeck coefficient against doping and temperature", "of": {"carriers": "electrons"}, "method": {"name": "Boltzmann equation at a constant relaxation time, on r²SCAN's bands with spin–orbit coupling", "program": "The DFT code and BoltzTraP2 26.3.1", "known_error": "In our only tests with gaps over 1 eV in r²SCAN, on three oxides and TiCoSb, whose gaps reach 2.2 eV, it fell short of all 14 measured coefficients, typically by a third."}, "notes": ["BoltzTraP2 interpolated the bands from 93 k-points that symmetry leaves distinct, and misses further points near the edges by about 1 meV.", "Each mass is that of one parabolic band with as many electrons and the same conductivity or Seebeck coefficient.", "The values without an axis are for grains of all orientations side by side.", "While one sign of carrier conducts, the coefficient depends on how the relaxation time changes with energy, and not on its length. The second set of values has scattering in proportion to the density of states, which in doped crystals missed measurements by more, nearly always falling short, and sometimes had the wrong sign.", "The highest power factor is sought among the dopings of 10¹⁷ to 10²¹ per cm³ that give the coefficient the carriers' own sign, and leave the Fermi level within 0.5 eV of the gap.", "Doping only moves the Fermi level in the static crystal's bands, which is crude at 10²¹ per cm³. Phonon drag and polarons are left out, and whether the crystal can be so doped or so heated isn't calculated.", "The remaining notes are on the crystal's structure and ground state.", "The gap in r²SCAN is typically 20 to 30% too narrow, by our tests."], "caution": "Some of these results are doubtful; see the notes after them.", "structure": {"origin_choice": 2, "cell": {"a": 5.855, "b": 9.73, "c": 12.268}, "sites": [["Na", "16f", 0.125, 0.4401, 0.125], ["S", "8a", 0.125, 0.125, 0.125], ["O", "32h", 0.0213, 0.285, 0.4433]], "relaxed_in": "r²SCAN", "starting_structure": "a measured one from the Crystallography Open Database"}, "values": {"net_doping_per_cm3": [1e+18, 1e+19, 1e+20, 1e+21], "seebeck_coefficient_microvolt_per_K": {"300 K": [-411, -220, -72, null], "600 K": [-501, -306, -130, null], "900 K": [-554, -357, -172, null]}, "seebeck_coefficient_with_scattering_by_density_of_states_microvolt_per_K": {"300 K": [-362, -177, -49, null], "600 K": [-454, -260, -94, null], "900 K": [-506, -310, -131, null]}, "seebeck_coefficient_by_axis_microvolt_per_K": {"a": {"300 K": [-411, -220, -72, null], "600 K": [-501, -306, -130, null], "900 K": [-554, -357, -172, null]}, "b": {"300 K": [-411, -220, -72, null], "600 K": [-501, -305, -129, null], "900 K": [-554, -357, -172, null]}, "c": {"300 K": [-411, -220, -73, null], "600 K": [-502, -306, -130, null], "900 K": [-555, -358, -172, null]}}, "conductivity_over_relaxation_time_1e18_per_ohm_m_s": {"300 K": [0.053, 0.53, 5.1, null], "600 K": [0.052, 0.52, 5.1, null], "900 K": [0.051, 0.51, 5.0, null]}, "conductivity_over_relaxation_time_by_axis_1e18_per_ohm_m_s": {"a": {"300 K": [0.053, 0.53, 5.2, null], "600 K": [0.052, 0.52, 5.1, null], "900 K": [0.051, 0.51, 5.0, null]}, "b": {"300 K": [0.053, 0.53, 5.2, null], "600 K": [0.052, 0.52, 5.1, null], "900 K": [0.051, 0.51, 5.0, null]}, "c": {"300 K": [0.052, 0.51, 5.0, null], "600 K": [0.051, 0.51, 5.0, null], "900 K": [0.05, 0.5, 4.9, null]}}, "fermi_level_above_the_conduction_band_bottom_eV": {"300 K": [-0.06, 0.01, 0.14, null], "600 K": [-0.17, -0.05, 0.13, null], "900 K": [-0.31, -0.12, 0.1, null]}, "conductivity_mass_in_electron_masses": {"300 K": [0.53, 0.54, 0.55, null], "600 K": [0.55, 0.55, 0.56, null], "900 K": [0.56, 0.56, 0.57, null]}, "seebeck_mass_in_electron_masses": {"300 K": [0.53, 0.53, 0.54, null], "600 K": [0.53, 0.53, 0.54, null], "900 K": [0.54, 0.54, 0.54, null]}, "highest_power_factor_over_relaxation_time_1e10_W_per_m_K2_s": {"300 K": 3.0, "600 K": 8.5, "900 K": 15}, "doping_at_that_power_factor_per_cm3": {"300 K": 4e+19, "600 K": 1e+20, "900 K": 2e+20}, "seebeck_coefficient_at_that_power_factor_microvolt_per_K": {"300 K": -128, "600 K": -132, "900 K": -135}, "gap_of_these_bands_eV": 5.94}, "ground_state": {"method": "r²SCAN", "program": "dft", "energy_above_hull_meV_per_atom": 0, "magnetic_order": "none"}, "notes_on_the_results": {"notes": ["The bands have a gap of 5.94 eV, against a gap of 5.94 eV without spin–orbit coupling.", "Within 0.3 eV of their bottom, the conduction bands have minima at Γ (one valley).", "A null Seebeck coefficient at one doping is where the Fermi level would lie over 0.5 eV beyond the gap, which wasn't calculated."]}, "run_times": {"this_property": ["r²SCAN+SOC single point with band energies, 3 runs (14 atoms, 63 k-points): from 8 s (bands at 9 k-points) to 18 s (bands at 72 k-points) on 16 vCPUs, summing to 38 s.", "BoltzTraP2, band interpolation and Boltzmann transport (14 atoms, 7 bands, 93 irreducible k-points): 7 s on 4 vCPUs (AMD EPYC).", "BoltzTraP2, band interpolation and search for valleys (14 atoms, 7 bands, 93 irreducible k-points): 4 s on 4 vCPUs (AMD EPYC).", "Together these used 11 vCPU-minutes."]}}